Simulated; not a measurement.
{"formula": "TbBi2O4Br", "space_group": "P4/mmm", "property": "band gap", "method": {"name": "HSE06, without phonons or spin–orbit coupling, but for the values that name the coupling", "program": "our DFT code", "known_error": "In our tests on 56 compounds of Tl, Pb or Bi, HSE06 without spin–orbit coupling missed the measured gap by 0.5 eV on average, and was usually too wide."}, "notes": ["Real 4f levels can lie within the gap, and absorb light below it.", "In our tests on 16 gaps under 4 eV, HSE06 with the coupling was 0.2 eV narrower than measured on average, and it can be 1 eV narrower in an ionic crystal.", "The remaining notes are on the crystal's structure and ground state.", "Tb is calculated as trivalent, with its 4f electrons held in the core, so their moment and levels are left out. Its PAW file is pslibrary's, regenerated with an added f projector that was set by agreement with VASP.", "The ground state's values with spin–orbit coupling are our DFT code's without it, plus the changes that VASP finds in r²SCAN, since our DFT code can't add it with our PAW files that hold 4f electrons in the core."], "caution": "The crystal's structure or ground state is in some doubt; see the notes after the results.", "structure": {"cell": {"a": 3.886, "c": 9.265}, "sites": [["Tb", "1a", 0, 0, 0], ["Bi", "2h", 0.5, 0.5, 0.2683], ["O", "4i", 0, 0.5, 0.1497], ["Br", "1b", 0, 0, 0.5]], "relaxed_in": "r²SCAN", "starting_structure": "a measured one from the Crystallography Open Database"}, "values": {"band_gap_eV": 2.27, "gap_type": "indirect", "valence_top_at": "R", "conduction_bottom_at": "Γ", "least_direct_gap_eV": 2.84, "least_direct_gap_at": "Γ", "band_gap_with_spin_orbit_eV": 2.09, "least_direct_gap_with_spin_orbit_eV": 2.68}, "ground_state": {"method": "r²SCAN", "program": "our DFT code", "energy_above_hull_meV_per_atom": 0, "band_gap_eV": 1.79, "band_gap_with_spin_orbit_eV": 1.61, "magnetic_order_without_4f_moments": "none"}, "notes_on_the_results": {"notes": ["The gap with spin–orbit coupling is HSE06's, less the 0.18 eV that the coupling takes from the gap in VASP's r²SCAN on this structure. That is only an estimate, and may be too wide, since VASP's band edges weren't searched for. The least direct gap with it is estimated in the same way. The coupling can't be added in our DFT code, since our PAW files with 4f electrons in the core are only scalar-relativistic.", "The remaining notes are on the crystal's structure and ground state.", "Tb's filled 4f level can really lie above the anions' bands, and narrow the gap greatly. Tb₂O₃'s measured optical gap is 3.8 eV (quoted by Gillen et al., arXiv:1208.0503), while in our test HSE06 gave 5.1 with Tb's 4f shell frozen.", "The ground state's band edges weren't searched for again with spin–orbit coupling, so its gap with that may be too wide."]}, "run_times": {"this_property": ["Our DFT code, HSE06 single point with band energies (8 atoms, 72 k-points, bands at 3 k-points): 35 s on 16 vCPUs (AMD EPYC)."]}}